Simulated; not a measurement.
{"formula": "La2Zr2O7", "space_group": "Fd-3m", "property": "core-level binding energy in X-ray photoemission", "of": {"line": "O 1s"}, "method": {"name": "HSE06 without the valence electrons' spin–orbit coupling, with a core electron taken out of one atom in a supercell of 88 atoms, and the valence electrons relaxed (ΔSCF)", "program": "dft", "known_error": "In our tests without moments, this calculation in HSE06 missed 25 measured lines of B to Ti by 0.45 eV on average, mostly on the low side."}, "notes": ["The hole leaves the supercell charged. The DFT code adds 0.42 eV for its periodic images, with the electrons' permittivity of 4.5 that it gives in r²SCAN.", "Counted from the valence band's top, an energy tells as much of that top as of the atom's charge, and a spectrum that is counted from the Fermi level would lie higher.", "The sites of O are numbered as the structure lists them, and a value without a site is the mean over its atoms.", "The energies are the calculation's own, with no measured line to set their scale. In the supercell, the DFT code's search for a lower state of the electrons was off. Satellites, vibrations and surfaces are left out.", "The remaining notes are on the crystal's structure and ground state.", "The gap in r²SCAN is typically 20 to 30% too narrow, by our tests."], "caution": "The crystal's structure or ground state is in some doubt; see the notes after the results.", "structure": {"origin_choice": 2, "cell": {"a": 10.814}, "sites": [["La", "16c", 0, 0, 0], ["Zr", "16d", 0.5, 0.5, 0.5], ["O", "8a", 0.125, 0.125, 0.125], ["O", "48f", 0.4184, 0.125, 0.125]], "relaxed_in": "r²SCAN", "starting_structure": "a measured one from the Crystallography Open Database"}, "values": {"binding_energy_from_the_valence_band_top_eV": 526.03, "binding_energy_from_the_valence_band_top_by_site_eV": {"O1": 526.3, "O2": 525.98}, "counted_from": "the valence band's top"}, "ground_state": {"method": "r²SCAN", "program": "dft", "energy_above_hull_meV_per_atom": 0, "magnetic_order": "none"}, "notes_on_the_results": {"notes": ["The same calculation in plain r²SCAN gives a mean of 527.44 eV. Part of that difference is the core's own, and alike in all of the element's crystals.", "The remaining notes are on the crystal's structure and ground state.", "Learned potentials relaxed some other structures of this formula and put them higher, and DFT didn't calculate them, so one may still be lower."]}, "run_times": {"this_property": ["HSE06 single point (22 atoms, 16 k-points): 12 s on 16 vCPUs (AMD EPYC).", "r²SCAN DFPT permittivity and Born charges with their ground state (22 atoms, 3×3×3 k-mesh, 3×3×3 k-mesh for the density and further k-points of its own for the field's response): 13 s on 16 vCPUs (AMD EPYC).", "pydefect, image-charge correction: 2 s on 4 vCPUs (AMD EPYC).", "HSE06 ΔSCF core-level binding energy from a ground state and a spin-polarised core-hole run, 2 runs (88 atoms, 4 k-points): 13 to 30 min each on 32 vCPUs (AMD EPYC).", "r²SCAN single point (22 atoms, 16 k-points): 6 s on 4 vCPUs (AMD EPYC).", "r²SCAN ΔSCF core-level binding energy from a ground state and a spin-polarised core-hole run, 2 runs (88 atoms, 4 k-points): 50 to 71 s each on 16 vCPUs (AMD EPYC).", "Together these used 23 vCPU-hours."]}}